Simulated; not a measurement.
{"property": "hyperfine couplings of a paramagnetic defect, as ESR and ENDOR would see them", "host": "diamond", "formula": "C", "defect": "Na on a site of C", "symbol": "Na_C", "charge": 0, "spin_S": "3/2", "method": "Every coupling is calculated by DFT, and not measured, in the plane-wave PAW program VASP 6.6.1 (a patched build), with the tensors as in Szász, Hornos, Marsman and Gali (Phys. Rev. B 88, 075202). Each is under its method's name: the screened hybrid HSE06; DD-PBE0, an unscreened hybrid with a share of 1/ε∞ = 0.173 of exact exchange (with ε∞ from r²SCAN in our DFT code); the meta-GGA r²SCAN; or the GGA PBEsol. With less exact exchange a trapped carrier tends to spread further. The cell has 216 sites, on r²SCAN's lattice from our DFT code, with the Γ point alone, a cutoff of 400 eV and the PAW files C and Na_pv. The starting structure and the spin came from an earlier search over sites, shapes and spins, in r²SCAN and HSE06 in our DFT code. HSE06 relaxed it at that spin, aiming at forces under 0.05 eV/Å. Each method was then made self-consistent at that one structure and spin, from HSE06's orbitals. The contact term includes VASP's perturbative term for the core's polarisation at C, which VASP finds with a GGA's potential in every method. It leaves out the frozen core's polarisation at Na. The calculation is scalar-relativistic, with no spin–orbit coupling, and so has no g shift and no orbital term. It has no vibrations either. Nuclear spins, moments and abundances are from EasySpin's table, after Stone (IAEA INDC(NDS)-0658 and 0650).", "lab_check": "For nuclei other than transition-metal guests' own, the method passed its check against 73 measured couplings of 45 centres: HSE06's median error in a coupling's size was 7%, with 65 within 30%. DD-PBE0's was 7%, r²SCAN's 10% and PBEsol's 19%. HSE06's median error in 16 measured quadrupole couplings' sizes was 8%, and 58 of 71 centres had the point group of their source's model. Signs weren't checked, and many of the measured values were read from abstracts or from others' tables. Another 8 measured centres have no finished calculation.", "known_error": "In tests in HSE06 on a few centres, the largest coupling of the atom with the most spin changed by up to 7% in a cell twice as large (5 centres, in SiC, AlN, Si₃N₄ and HfO₂), by up to 3% with a higher cutoff and finer grids (9 centres), and by under 1% when relaxed further (10). In the first two of those tests, weaker couplings changed by up to 11% and 6%. All of those were at the Γ point. For five more centres in smaller cells of InGaZnO₄, In₂O₃ and ZnO, three of them at a mean-value point, the higher cutoff and finer grids changed none by over 4%. In narrower gaps the spin reaches further, and the errors are larger: for Se⁺ in Si, in PBEsol, 512 sites on a mesh changed the nearest Si's coupling by about 20%, and a weaker one by over a factor of two. Each PAW file was tested on a few small radicals or free ions, against all-electron X2C in PySCF in the same functional, with the coupling's operator by our own code. Each isotope below has VASP's error in a for the worst test with s-like spin, and for the worst with pure p or d spin, whose a comes from polarisation alone, where there was such a test. Those errors are percentages of the all-electron HSE06 value, and a positive one lies on the side away from zero. With p or d spin, much of r²SCAN's and PBEsol's difference from HSE06 in a is this error in the core's treatment, so b and the atoms' spins compare the functionals more fairly. The field gradients weren't tested in that way. Quadrupole couplings of B, Zn, Ga, Ge and In may be somewhat off. Searching 47 defects again, with three times the random moves, found a state that was over 0.1 eV lower at 5 of their 154 stable charges (3%), all in oxides.", "definitions": "Couplings are for H = S·A·I, with the state's whole spin S, and include the sign of the isotope's magnetic moment. The isotropic part a is the contact term. The axial part b is half of the dipolar principal value of largest size, so an axial tensor has a + 2b along its axis and a − b across it. At g = 2, 28.0 MHz splits a line by 1 mT. Vzz is the electric field gradient's principal value of largest size, and η is |Vxx − Vyy|/|Vzz|. In the methods other than HSE06, b and Vzz are from the principal values whose axes lie nearest to HSE06's. An atom's spin is the net spin, in electrons, of all the space that is nearer to it than to any other atom, so a vacancy's is shared among its neighbours. The parts by angular momentum are those within its PAW sphere, which misses much of a diffuse orbital and can take in some of a neighbour's. Places are in Å from the defect's middle. They and the axes are in the Cartesian frame of the primitive cell below. A small v is a vacancy.", "notes": ["Another state, with Sz = 1/2, was relaxed too, and in HSE06 lies 0.19 eV above this one. That one has opposed spins, and so is a mixture of spin states, whose own energies usually lie further apart.", "A list of an atom's neighbours stops at twelve, so more can lie within its range of lengths."], "structure_in_HSE06": {"in_words": "One Na lies on a 4-fold site of C, with 12 C at 1.90 to 2.57 Å.", "atoms_as_element_x_y_z_spin": ["Na 0.00 0.00 0.00 0.15", "C -1.09 1.09 1.11 0.52", "C -1.08 -1.11 -1.10 0.52", "C 1.11 1.09 -1.10 0.52", "C 1.11 -1.11 1.09 0.52"]}, "spin_on_all_atoms_by_element": {"HSE06": {"C": 2.85, "Na": 0.15}, "DD-PBE0": {"C": 2.84, "Na": 0.16}, "r²SCAN": {"C": 2.84, "Na": 0.15}, "PBEsol": {"C": 2.84, "Na": 0.16}}, "isotopes": {"²³Na": {"I": "3/2", "γ/2π_MHz/T": 11.269, "Q_barn": 0.104, "natural_abundance_percent": 100.0, "tests_on_radicals": {"with s-like spin": {"all_electron_a_in_HSE06_MHz": 877, "VASP's_error_percent": {"HSE06": -3, "r²SCAN": -13, "PBEsol": -3}}}}, "¹³C": {"I": "1/2", "γ/2π_MHz/T": 10.708, "natural_abundance_percent": 1.07, "tests_on_radicals": {"with s-like spin": {"all_electron_a_in_HSE06_MHz": 288, "VASP's_error_percent": {"HSE06": 1, "r²SCAN": 9, "PBEsol": 5}}, "with pure p spin": {"all_electron_a_in_HSE06_MHz": 83.2, "VASP's_error_percent": {"HSE06": 5, "r²SCAN": 40, "PBEsol": 19}}, "VASP's_error_in_b_in_HSE06_percent": 3}}}, "about_the_shells": "No symmetry was imposed on the runs. The approximate point group has those of the crystal's operations that keep the nearby atoms within 0.07 Å (0.2 Å in a flexible network, if its bonds match), and the main spins and their couplings within 15%, in HSE06 or on a mesh if one was run. Spins and tensors are averaged over it, since the supercell and its k-point often have less symmetry than the defect. Where they split like nuclei by more than that, the group found is too low. A shell is the nuclei of one element that lie about as far from the defect's middle and whose principal values match within about 5% of the largest, by symmetry or by chance. Its values are their mean, and its place, neighbours and axis are those of one of them. Only the defect's own atoms, those with the most spin and the most strongly coupled are given, and none that lies nearly as close to the defect's image in the next cell. The values are for one frozen structure, whose spin can be gathered on fewer atoms than ESR finds. A real centre that hops or tunnels between like distortions shows their average, and one on another of the host's sites may differ.", "approximate_point_group": "Td", "shells": [{"nucleus": "²³Na", "count": 1, "role": "the defect's own", "place_Å": "0.00 0.00 0.00", "from_the_nearest_atom_with_the_most_spin_Å": 1.9, "neighbours": "12 C at 1.90 to 2.57 Å", "spin_on_each_atom": {"HSE06": 0.155, "DD-PBE0": 0.156, "r²SCAN": 0.154, "PBEsol": 0.158}, "spin_in_its_sphere_in_HSE06": {"s": -0.015, "p": 0.127}, "isotropic_a_MHz": {"HSE06": -40.6, "DD-PBE0": -34.5, "r²SCAN": -29.5, "PBEsol": -15.3}, "axial_b_MHz": {"HSE06": 0.0, "DD-PBE0": 0.0, "r²SCAN": 0.0, "PBEsol": 0.0}, "principal_values_in_HSE06_MHz": [-40.6, -40.6, -40.6], "quadrupole_coupling_eQVzz/h_MHz": {"HSE06": 0.0, "DD-PBE0": 0.0, "r²SCAN": 0.0, "PBEsol": 0.0}}, {"nucleus": "¹³C", "count": 4, "role": "the one with the most spin in HSE06", "place_Å": "1.11 1.09 -1.10", "neighbours": "3 C at 1.48 Å and 1 Na at 1.90 Å", "spin_on_each_atom": {"HSE06": 0.524, "DD-PBE0": 0.512, "r²SCAN": 0.52, "PBEsol": 0.472}, "spin_in_its_sphere_in_HSE06": {"s": 0.023, "p": 0.351}, "isotropic_a_MHz": {"HSE06": 28.5, "DD-PBE0": 25.2, "r²SCAN": 37.6, "PBEsol": 17.5}, "core's_part_of_a_in_HSE06_MHz": -25.9, "axial_b_MHz": {"HSE06": 21.8, "DD-PBE0": 21.4, "r²SCAN": 22.4, "PBEsol": 19.6}, "principal_values_in_HSE06_MHz": [72.1, 6.68, 6.68], "axis_of_b_in_HSE06": "0.58 0.58 -0.58"}, {"nucleus": "¹³C", "count": 12, "place_Å": "-2.69 -0.90 -2.70", "from_the_nearest_atom_with_the_most_spin_Å": 2.28, "neighbours": "4 C at 1.52 to 1.55 Å", "spin_on_each_atom": {"HSE06": 0.037, "DD-PBE0": 0.037, "r²SCAN": 0.037, "PBEsol": 0.037}, "spin_in_its_sphere_in_HSE06": {"s": 0.005, "p": 0.022}, "isotropic_a_MHz": {"HSE06": 12.0, "DD-PBE0": 11.8, "r²SCAN": 12.9, "PBEsol": 11.3}, "core's_part_of_a_in_HSE06_MHz": -1.35, "axial_b_MHz": {"HSE06": 1.6, "DD-PBE0": 1.6, "r²SCAN": 1.65, "PBEsol": 1.57}, "principal_values_in_HSE06_MHz": [15.2, 10.4, 10.4], "axis_of_b_in_HSE06": "0.62 0.47 0.62"}, {"nucleus": "¹³C", "count": 12, "place_Å": "0.03 1.80 -1.81", "from_the_nearest_atom_with_the_most_spin_Å": 1.48, "neighbours": "4 C at 1.48 to 1.55 Å", "spin_on_each_atom": {"HSE06": -0.002, "DD-PBE0": 0.0, "r²SCAN": -0.004, "PBEsol": 0.007}, "spin_in_its_sphere_in_HSE06": {"s": -0.003, "p": -0.011}, "isotropic_a_MHz": {"HSE06": -7.41, "DD-PBE0": -6.84, "r²SCAN": -6.87, "PBEsol": -5.44}, "core's_part_of_a_in_HSE06_MHz": 0.59, "axial_b_MHz": {"HSE06": 0.51, "DD-PBE0": 0.54, "r²SCAN": 0.56, "PBEsol": 0.6}, "principal_values_in_HSE06_MHz": [-8.26, -7.59, -6.39], "axis_of_b_in_HSE06": "-0.03 0.71 -0.71"}, {"nucleus": "¹³C", "count": 12, "place_Å": "-0.87 0.87 -2.67", "from_the_nearest_atom_with_the_most_spin_Å": 2.54, "neighbours": "4 C at 1.54 to 1.55 Å", "spin_on_each_atom": {"HSE06": 0.014, "DD-PBE0": 0.014, "r²SCAN": 0.015, "PBEsol": 0.014}, "spin_in_its_sphere_in_HSE06": {"s": 0.002, "p": 0.01}, "isotropic_a_MHz": {"HSE06": 3.64, "DD-PBE0": 3.56, "r²SCAN": 4.13, "PBEsol": 3.34}, "core's_part_of_a_in_HSE06_MHz": -0.68, "axial_b_MHz": {"HSE06": -0.44, "DD-PBE0": -0.43, "r²SCAN": -0.45, "PBEsol": -0.41}, "principal_values_in_HSE06_MHz": [4.11, 4.05, 2.76], "axis_of_b_in_HSE06": "-0.67 0.67 0.30"}, {"nucleus": "¹³C", "count": 12, "place_Å": "-3.56 -0.01 3.58", "from_the_nearest_atom_with_the_most_spin_Å": 3.67, "neighbours": "4 C at 1.52 to 1.54 Å", "spin_on_each_atom": {"HSE06": 0.009, "DD-PBE0": 0.009, "r²SCAN": 0.01, "PBEsol": 0.01}, "spin_in_its_sphere_in_HSE06": {"s": 0.001, "p": 0.006}, "isotropic_a_MHz": {"HSE06": 2.32, "DD-PBE0": 2.36, "r²SCAN": 2.64, "PBEsol": 2.48}, "core's_part_of_a_in_HSE06_MHz": -0.36, "axial_b_MHz": {"HSE06": 0.5, "DD-PBE0": 0.51, "r²SCAN": 0.53, "PBEsol": 0.52}, "principal_values_in_HSE06_MHz": [3.33, 1.89, 1.76], "axis_of_b_in_HSE06": "0.66 0.37 -0.66"}], "zero_field_splitting": {"about": "It's for H = D(Sz² − S(S+1)/3) + E(Sx² − Sy²), and has only the electrons' magnetic dipole interaction, in one spin-polarised determinant. That leaves out spin–orbit coupling, which matters beside heavier atoms, or where two spins share one atom or a diatomic. It isn't corrected for spin contamination, which can change it by tens of per cent. A D or an E under about 150 MHz can be wholly the supercell's, and where E is near D/3, D's sign means little. Unless symmetry makes it zero, a small E beside a large D is rough, and is given only as a bound. It missed its check against 8 measured centres in diamond, SiC and h-BN: HSE06's median error in D's size was 42%, with 6 too large, and PBEsol's was 23%.", "D_MHz": {"HSE06": 0, "DD-PBE0": 0, "r²SCAN": 0, "PBEsol": 0}, "size_of_E_MHz": {"HSE06": 0, "DD-PBE0": 0, "r²SCAN": 0, "PBEsol": 0}}, "agreement_between_methods": {"about": "Each is against HSE06. The overlap is 1 − Σ|s − s′|/Σ(|s| + |s′|) over all atoms, and is 1 where their spins are the same. The counts and the mean are over the shells above that have a principal value of 5 MHz or more in HSE06, and the mean is of the changes' sizes, in the principal value whose axis lies nearest to that of HSE06's largest.", "DD-PBE0": {"overlap_of_the_atoms'_spins": 0.99, "shells_with_the_same_sign_of_a": "4 of 4", "same_strongest_shell": true, "mean_change_in_the_largest_principal_value_percent": 7}, "r²SCAN": {"overlap_of_the_atoms'_spins": 0.98, "shells_with_the_same_sign_of_a": "4 of 4", "same_strongest_shell": true, "mean_change_in_the_largest_principal_value_percent": 14}, "PBEsol": {"overlap_of_the_atoms'_spins": 0.93, "shells_with_the_same_sign_of_a": "4 of 4", "same_strongest_shell": true, "mean_change_in_the_largest_principal_value_percent": 28}}, "host_crystal": {"space_group": "Fd-3m", "primitive_cell_Å": ["0.0000 1.7799 -1.7799", "-1.7799 -1.7799 0.0000", "0.0000 1.7799 1.7799"], "supercell_matrix": [[-3, 0, 3], [-3, 0, -3], [-3, -6, -3]], "nearest_image_Å": 10.7}, "run_times": ["a rough start in PBEsol or PBEsol+U, an HSE06 relaxation, and the couplings in HSE06 and then in the three other methods, in VASP (216 atoms): 1,266 s on 16 vCPUs (Intel Xeon).", "a rough start in PBEsol or PBEsol+U and an HSE06 relaxation of the other state, in VASP (216 atoms): 848 s on 16 vCPUs (Intel Xeon)."]}